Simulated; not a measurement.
{"formula": "K3Y2RhO6", "space_group": "C2/m", "property": "relaxed structure and formation energy", "method": {"name": "r²SCAN", "program": "dft", "known_error": "On oxides and halides in our tests, it missed measured formation enthalpies by 0.07 eV per atom and volumes by 1% on average. Its competing phases and elements may have used any of our builds. Put on one zero, their energies agreed within 0.13 meV per atom in nine of ten, but about one magnetic run in fifty ended in another state."}, "notes": ["A learned potential took the relaxation's first steps, and DFT finished it. No distortion of lower symmetry was looked for, except any that an order of spins or orbitals brings, so the crystal may be unstable against one.", "The hull is built from a list of measured and predicted phases of these elements, in the same method. Most of those were relaxed by a learned potential and then loosely by DFT, which in a few left the potential's cell as it was.", "In our tests the cohesive energies of 22 transition metals missed by 0.4 eV per atom on average, and a compound carries its elements' errors in proportion.", "A label such as K1 counts that element's sites, in the structure's order.", "The formation energy is relative to bcc K, hcp Y (ferromagnetic in r²SCAN, unlike the real metal; the moments lower that metal by about 40 meV per Y atom), fcc Rh and O₂ molecules.", "Our list of phases has no other structure of this formula, so none was compared.", "In our tests on compounds of Rh, Ir, Pd, Pt or Au with oxygen or a halogen, the gap in r²SCAN was typically 30 to 50% narrower than HSE06's, which may itself be too wide."], "values": {"formation_energy_eV_per_atom": -2.377, "energy_above_hull_meV_per_atom": 60, "cohesive_energy_eV_per_atom": 5.15, "band_gap_eV": 2.22, "gap_is_direct": false, "least_direct_gap_eV": 2.27, "density_g_per_cm3": 4.63, "volume_Å3_per_atom": 14.76, "magnetic_order": "none", "dimensions_of_bonding": 3, "is_polar": false, "nearest_neighbours_Å": {"Rh–O": 2.16, "Y–O": 2.28, "K–O": 2.67}, "neighbours": {"K1": "6 O (4 at 2.69 and 2 at 2.79 Å)", "K2": "6 O (2 at 2.67, 2 at 2.68 and 2 at 2.82 Å)", "Y": "6 O at 2.28 Å [YO₆ octahedron, angles 80 to 97°]", "Rh": "6 O at 2.16 Å [RhO₆ octahedron, angles 85 to 95°]", "O1": "1 Rh at 2.16 Å, 2 Y at 2.28 Å and 3 K (2 at 2.67 and 1 at 2.79 Å)", "O2": "1 Rh at 2.16 Å, 2 Y at 2.28 Å and 3 K (1 at 2.68, 1 at 2.69 and 1 at 2.82 Å)"}, "shortest_distances_of_other_pairs_Å": {"K–K": 3.22, "Y–Rh": 3.33, "Y–Y": 3.33, "K–Rh": 3.6, "K–Y": 3.62}, "lowest_mixture_of_other_formulas": [{"formula": "KYO2", "space_group": "R-3m", "share_of_atoms": 0.667, "formation_energy_eV_per_atom": -3.015, "structure_is_from": "the Materials Project"}, {"formula": "KRhO2", "space_group": "R-3m", "share_of_atoms": 0.333, "formation_energy_eV_per_atom": -1.278, "structure_is_by_analogy": true}], "energy_above_that_mixture_meV_per_atom": 60}, "structure": {"cell": {"a": 5.771, "b": 9.985, "c": 6.436, "beta": 107.24}, "sites": [["K", "2a", 0, 0, 0], ["K", "4g", 0, 0.3386, 0], ["Y", "4h", 0, 0.167, 0.5], ["Rh", "2d", 0, 0.5, 0.5], ["O", "4i", 0.2439, 0, 0.6856], ["O", "8j", 0.2208, 0.3413, 0.6869]], "relaxed_in": "r²SCAN", "before_relaxation": {"source": "a calculated one from the Alexandria database", "space_group": "C2/m", "cell": {"a": 5.84, "b": 10.106, "c": 6.506, "beta": 107.28}, "sites": [["K", "2a", 0, 0, 0], ["K", "4g", 0, 0.3387, 0], ["Y", "4h", 0, 0.167, 0.5], ["Rh", "2d", 0, 0.5, 0.5], ["O", "4i", 0.2427, 0, 0.6861], ["O", "8j", 0.2217, 0.3406, 0.6872]]}}, "notes_on_the_results": {"notes": ["Through its 6 O, Y shares edges with 3 Y and 3 Rh. Through its 6 O, Rh shares edges with 6 Y. That count leaves out K.", "No moments survive from a start with parallel spins.", "The band gap is indirect, from the zone-boundary point k = (0, 1, 0) to a point near k = (0.54, 0, −0.46). The least direct gap lies at a point near k = (0.47, 0.02, −0.56). Here k is in the reciprocal axes of the conventional cell."]}, "run_times": {"relaxation_and_ground_state": ["The learned potential PET-MAD, first guess at the structure, which DFT may not use (12 atoms): 12 s on 4 vCPUs (Intel Xeon).", "r²SCAN single point, 2 runs (12 atoms): 16 s (60 k-points, spin-polarised) and 27 s (245 k-points) on 4 vCPUs (Intel Xeon).", "r²SCAN relaxation (12 atoms, 60 k-points, 5 steps): 15 s on 4 vCPUs (Intel Xeon).", "r²SCAN single point with band energies, 2 runs (12 atoms, 60 k-points): 5 s (bands at 102 k-points) and 12 s (bands at 120 k-points) on 16 vCPUs.", "r²SCAN single point with band energies (12 atoms, 60 k-points, bands at 44 k-points): 15 s on 4 vCPUs (Intel Xeon).", "Together these used 10 vCPU-minutes."]}}